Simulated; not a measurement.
{"formula": "SnSbP", "space_group": "Cm", "property": "relaxed structure and formation energy", "method": {"name": "r²SCAN+rVV10", "program": "dft"}, "notes": ["A learned potential took the relaxation's first steps, and DFT finished it. No distortion of lower symmetry was looked for, except any that an order of spins or orbitals brings, so the crystal may be unstable against one.", "The values with spin–orbit coupling rest on a further run, with no atom moved. All the others leave it out.", "The hull is built from a list of measured and predicted phases of these elements, in the same method. Most of those were relaxed by a learned potential and then loosely by DFT, which in a few left the potential's cell as it was.", "The states at the Fermi level are averaged over about 0.1 eV.", "A label such as Sn1 counts that element's sites, in the structure's order.", "Our list of phases has no other structure of this formula, so none was compared."], "values": {"formation_energy_eV_per_atom": 0.055, "energy_above_hull_meV_per_atom": 98, "cohesive_energy_eV_per_atom": 3.21, "band_gap_eV": 0.0, "states_at_fermi_level_per_eV_per_atom": 0.2, "unenhanced_sommerfeld_coefficient_mJ_per_K2_per_mol_of_atoms": 0.48, "density_g_per_cm3": 5.6, "volume_Å3_per_atom": 26.82, "magnetic_order": "none", "formation_energy_with_spin_orbit_eV_per_atom": 0.059, "band_gap_with_spin_orbit_eV": 0.0, "states_at_fermi_level_with_spin_orbit_per_eV_per_atom": 0.21, "dimensions_of_bonding": 3, "is_polar": true, "nearest_neighbours_Å": {"P–P": 2.15, "Sb–P": 2.56, "Sn–P": 2.65}, "neighbours": {"Sn1": "1 P at 2.65 Å, 4 Sb (2 at 2.95 and 2 at 3.25 Å) and 1 Sn at 3.35 Å", "Sn2": "2 P at 2.72 Å, 3 Sb (1 at 2.94 and 2 at 3.28 Å) and 1 Sn at 3.35 Å", "Sb1": "2 P at 2.67 Å (110° apart) and 3 Sn (1 at 2.94 and 2 at 3.25 Å)", "Sb2": "1 P at 2.56 Å and 4 Sn (2 at 2.95 and 2 at 3.28 Å)", "P1": "1 P at 2.15 Å, 1 Sb at 2.56 Å and 2 Sn at 2.72 Å", "P2": "1 P at 2.15 Å, 1 Sn at 2.65 Å and 2 Sb at 2.67 Å"}, "shortest_distances_of_other_pairs_Å": {"Sb–Sb": 3.48}, "lowest_mixture_of_other_formulas": [{"formula": "SnP", "space_group": "P-3", "share_of_atoms": 0.667, "formation_energy_eV_per_atom": -0.064, "structure_is_from": "our own calculations"}, {"formula": "Sb", "share_of_atoms": 0.333}], "energy_above_that_mixture_meV_per_atom": 98}, "structure": {"cell": {"a": 14.104, "b": 4.371, "c": 5.285, "beta": 99}, "sites": [["Sn", "2a", 0, 0, 0], ["Sn", "2a", 0.2, 0, 0.7303], ["Sb", "2a", 0.3949, 0, 0.5957], ["Sb", "2a", 0.6002, 0, 0.3069], ["P", "2a", 0.7357, 0, 0.0364], ["P", "2a", 0.8671, 0, 0.3044]], "relaxed_in": "r²SCAN+rVV10", "before_relaxation": {"source": "a calculated one from the Alexandria database", "space_group": "Cm", "cell": {"a": 14.253, "b": 4.429, "c": 5.379, "beta": 99.34}, "sites": [["Sn", "2a", 0, 0, 0], ["Sn", "2a", 0.2021, 0, 0.7302], ["Sb", "2a", 0.3959, 0, 0.5884], ["Sb", "2a", 0.6018, 0, 0.3027], ["P", "2a", 0.7371, 0, 0.0347], ["P", "2a", 0.8682, 0, 0.303]]}}, "notes_on_the_results": {"notes": ["The formation energy is relative to grey Sn, rhombohedral Sb and black P (measured enthalpies usually start from red P or else from white P, which lies higher).", "No moments survive from a start with parallel spins.", "Its electrons could fill whole bands, but these overlap the next by at least 1.55 eV."], "on_the_method": {"known_error": "On compounds with a large volume per atom in our tests, it missed measured formation enthalpies by 0.06 eV per atom and volumes by 1.7% on average. Its competing phases and elements may have used any of our builds. Put on one zero, their energies agreed within 0.13 meV per atom in nine of ten, but about one magnetic run in fifty ended in another state."}}, "run_times": {"relaxation_and_ground_state": ["The learned potential PET-MAD, first guess at the structure, which DFT may not use (6 atoms): 11 s on 4 vCPUs (Intel Xeon).", "r²SCAN+rVV10 single point, 3 runs (6 atoms): from 6 s (200 k-points, light settings) to 34 s (200 k-points, spin-polarised, light settings) on 4 vCPUs, summing to 50 s.", "r²SCAN+rVV10 single point (6 atoms, 576 k-points): 7 s on 16 vCPUs (AMD EPYC).", "r²SCAN+rVV10 relaxation (6 atoms, 240 k-points, 8 steps): 13 s on 16 vCPUs (AMD EPYC).", "r²SCAN+rVV10 single point with band energies (6 atoms, 288 k-points, bands at 404 k-points): 19 s on 16 vCPUs (AMD EPYC).", "r²SCAN+rVV10 single point with density of states (6 atoms, 120 k-points, 960-point k-mesh for the density of states): 11 s on 16 vCPUs (AMD EPYC).", "r²SCAN+rVV10+SOC single point with density of states (6 atoms, 120 k-points, 960-point k-mesh for the density of states): 34 s on 16 vCPUs (Intel Xeon).", "Together these used 26 vCPU-minutes."]}}